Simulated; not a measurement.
{"compound": "Os(C14H15)(C5Me5)", "formula": "C24H30Os", "g_per_mol": 508.7, "ligands_with_charges_guessed_from_their_bond_lengths": {"C14H15": "Cc1c2c(c(C)[c-]3cccc13)CCC2, bound by 5 C in the start", "C5Me5": "Cc1c(C)c(C)[c-](C)c1C, bound by 5 C in the start"}, "crystal": "This packing is hypothetical. The start is the measured structure of Ru(C14H15)(C5Me5) (at 183 K, Jones et al., 2002, doi:10.1107/S1600536802012096; COD 2201337), with its Ru replaced by Os. A real crystal of the compound, if there is one, may pack or join in another way, which would probably make it less volatile. As it's used here, it's in P-1 and is made of molecules, with 2 C24H30Os in a primitive cell.", "method": "Plane-wave PAW DFT in VASP 6.6.1, at 520 eV, without spin–orbit coupling. rev-vdW-DF2 relaxed the crystal, with its cell and in its starting symmetry unless a mode at Γ proved clearly unstable, and the free molecule. r²SCAN-D4, r²SCAN+rVV10 and, in all but the dearest crystals, PBE0-D4 are single points on those structures. The compound is taken to stay this crystal and to evaporate whole: melting, other crystal forms, the loss of a ligand and decomposition weren't calculated, so a value doesn't show that it can be sublimed. Each molecule is in a cube that keeps it over 9 Å from its images, with a dipole correction. The crystal's k-mesh is 2×2×2 for its energies, in a primitive cell of 8.6×9.9×11.4 Å, and repeats over at least 10.5 Å for its relaxation. PBE0's exact exchange is cut off at 7 Å in both phases. No larger or smaller molecule was tried in the vapour. Every method shares rev-vdW-DF2's harmonic vibrations. The crystal has no thermal expansion or disorder, which overstates the entropy of sublimation and the pressure. The gas is ideal, with one conformer and any mirror image. Above its melting point the real pressure is the liquid's, which is lower. The vibrations come from finite differences, of 0.007 Å in the gas and 0.007 Å in the crystal, in a cell of 220 atoms at one k-point, with Phonopy and no dipole–dipole correction. Imaginary modes count as real, and none as under 8 cm⁻¹. By our own approximation, each group that can turn has a weak further spring, so that its entropy tends to a free rotor's and doesn't grow without limit.", "known_errors": ["In a check against measurements, rev-vdW-DF2 met our marks for enthalpies and temperatures, but missed our mark for changes between like compounds. They're mostly halides, carbonyls, cyclopentadienyls and β-diketonates, with no amide or alkoxide. Some vibrations, single points and gases' shapes were redone after its first scores.", "On 69 measured crystals the enthalpy's mean error was 13% in rev-vdW-DF2, 13% in r²SCAN-D4, 19% in r²SCAN+rVV10 and 11% in PBE0-D4, with biases of +8%, +3%, +17% and +3%. Part of that is the measurements', as two of one compound differ by 13% on average, in the 39 that have several. In rev-vdW-DF2 the change between 92 like pairs was off by 14 kJ/mol (81% of its mean size), with the right sign in 40 of the 53 changes of 10 kJ/mol or more.", "On 29, the kelvins at which a measured pressure is reached were off by 8%, 12%, 8% and 12%, in that order of methods, and the pressures by a mean 1.0, 1.6, 1.0 and 1.7 powers of ten. For the 16 metal-organics, hypothetical packings included, log10 of the calculated pressure over the measured one averaged +1.2, +1.9, +0.1 and +2.4, and 9 M(acac)3's entropies of sublimation were 12 to 20% too high, which r²SCAN+rVV10's high enthalpies offset.", "Hypothetical packings were off by 24% in 25 enthalpies and 15% in 6 temperatures, in rev-vdW-DF2. The worst temperature, ZrBr4's, was off by -44%.", "A second DFT program, our DFT code, repeated 44 early crystals' static energies on the same structures. It differed by a mean 1.5% in r²SCAN+rVV10, but was always lower in rev-vdW-DF2: by 4 to 7% for compounds with carbon, and by up to 18% for halides.", "In small crystals, 680 eV (six tested) or finer grids (five) moved the static energies by 0.6% at most. Another 3 Å on the least vacuum and the mesh's least repeat (eleven) moved them by up to 0.3%, or 2% in SbI3. A larger cell for the vibrations moved six crystals' entropies by up to 1.6%, and their lowest optical modes by up to 7%, but in 39 whose first cell had forces of over 0.04 eV/Å it moved the entropy by up to 6%, and in 17 of those a low mode by 10 to 58%. ", "For a random 30 early molecules of over 35 atoms, a longer search of the gas's shapes, from another seed, gained at most 0.6 kJ/mol (0.3% of the static energy). "], "spin": {"net_unpaired_electrons": "0", "about": "No other spin of the crystal's own molecule was calculated."}, "sublimation": [{"change": "Os(C14H15)(C5Me5), crystal → Os(C14H15)(C5Me5), gas", "static_energy_kJ_per_mol": {"rev-vdW-DF2": 137.9, "r²SCAN-D4": 122.0, "r²SCAN+rVV10": 142.3, "PBE0-D4": 118.3, "range": "24.0 kJ/mol, 18% of their mean size"}, "enthalpy_at_298_K_kJ_per_mol": {"rev-vdW-DF2": 133.6, "r²SCAN-D4": 117.7, "r²SCAN+rVV10": 138.1, "PBE0-D4": 114.1, "range": "24.0 kJ/mol, 19% of their mean size"}, "entropy_at_298_K_and_1_bar_J_per_mol_K": 241, "zero_point_change_kJ_per_mol": -3.3}], "vapour_pressure_over_the_crystal": {"°C": [25, 125, 175, 225], "log10_Pa": {"rev-vdW-DF2": [0.0], "r²SCAN-D4": [-3.0, 2.1, 3.8, 5.2], "r²SCAN+rVV10": [-6.6, -0.5, 1.5, 3.0], "PBE0-D4": [-2.4, 2.6, 4.3, 5.6]}, "K_at_which_it_is_133_Pa_(1_Torr)": {"rev-vdW-DF2": 452, "r²SCAN-D4": 398, "r²SCAN+rVV10": 468, "PBE0-D4": 385, "range": "83 K, 19% of their mean size"}}, "parts_of_the_first_static_energy_kJ_per_mol": {"parting_the_rigid_molecules_in_rev-vdW-DF2": 140.9, "their_relaxing_in_the_gas_in_rev-vdW-DF2": -3.0, "the_D4_term_of_r²SCAN-D4": 86.8, "the_D4_term_of_PBE0-D4": 138.4}, "in_rev-vdW-DF2": {"mean_bonds_Å": {"relaxed_crystal": {"Os–C": 2.203}, "gas": {"Os–C": 2.203}}, "crystal": {"density_g_per_cm3": 1.774, "short_contacts_between_molecules_Å": {"C···C": 3.15, "C···H": 2.6, "H···H": 2.1}, "lowest_optical_modes_at_Γ_cm-1": "23 43 44 47 50 54 59 61 62 65 68 70", "space_group": "P-1", "hall_symbol": "-P 1", "cell_Å_and_degrees": [8.551, 9.926, 11.378, 82.585, 84.07, 87.819], "fractional_sites": "Os 0.1447 0.2004 0.1880; C 0.4722 0.4668 0.2191; C 0.3358 0.5309 0.2759; C 0.4631 0.3813 0.1342; C 0.1855 0.5124 0.2489; C 0.6015 0.3090 0.0765; C 0.0411 0.5738 0.3098; C 0.1962 0.2042 0.4678; C 0.8474 0.1633 0.3987; C 0.4362 0.0295 0.3147; C 0.8775 0.9670 0.1917; C 0.2423 0.8881 0.1370; C 0.6184 0.5085 0.2681; C 0.3869 0.6150 0.3665; C 0.5630 0.6366 0.3260; C 0.0881 0.3052 0.0143; C 0.2563 0.2858 0.0124; C 0.0349 0.3883 0.1059; C 0.3091 0.3634 0.0996; C 0.1711 0.4281 0.1571; C 0.1526 0.1222 0.3753; C 0.9964 0.1045 0.3426; C 0.2635 0.0447 0.3032; C 0.0103 0.0177 0.2486; C 0.1756 0.9807 0.2243; H 0.5724 0.2026 0.0715; H 0.7055 0.3078 0.1261; H 0.6342 0.3563 0.9843; H 0.0708 0.6499 0.3656; H 0.9712 0.4948 0.3675; H 0.9627 0.6233 0.2450; H 0.1076 0.2849 0.4837; H 0.3094 0.2538 0.4389; H 0.2075 0.1404 0.5538; H 0.8021 0.0980 0.4803; H 0.7554 0.1754 0.3370; H 0.8668 0.2643 0.4241; H 0.4854 0.1265 0.3292; H 0.5004 0.9971 0.2338; H 0.4619 0.9530 0.3906; H 0.8346 0.8692 0.2401; H 0.9137 0.9503 0.0989; H 0.7774 0.0402 0.1908; H 0.3653 0.9125 0.1052; H 0.1760 0.8979 0.0582; H 0.2407 0.7802 0.1760; H 0.7174 0.5290 0.1989; H 0.6587 0.4277 0.3357; H 0.3717 0.5573 0.4570; H 0.3196 0.7115 0.3712; H 0.5747 0.7265 0.2578; H 0.6318 0.6544 0.3987; H 0.0131 0.2655 0.9558; H 0.3312 0.2284 0.9522; H 0.9144 0.4229 0.1268"}, "gas": {"Os(C14H15)(C5Me5)": {"search": "The learned potential OrbMol-v2 relaxed 24 shaken starts, with any groups turned, and no other isomer tried. DFT relaxed the shape that it has in the crystal's start, and the potential's lowest. They ended within 0.3 kJ/mol. One ring was then turned halfway to its next atom and it was relaxed again, which gained under 0.3 kJ/mol, if anything.", "ligand_atoms_at_bonding_distance": "Os has 10 C", "dipole_D": 0.86, "symmetry_within_0.3_Å": {"symmetry_number": 1}, "lowest_modes_cm-1": "12 45 66 95 106 112 114 117 143 147 150 153", "structure_Å": "Os -0.342 -0.381 -0.681; C 2.182 0.515 2.235; C 2.084 1.791 1.570; C 1.999 -0.679 1.581; C 1.802 1.912 0.231; C 2.064 -2.025 2.240; C 1.661 3.218 -0.492; C -1.780 2.075 0.978; C -2.528 1.658 -2.135; C -1.596 -0.778 2.342; C -2.763 -1.489 -2.667; C -2.214 -3.012 0.095; C 2.473 0.740 3.704; C 2.309 2.897 2.581; C 3.034 2.176 3.736; C 1.252 -0.988 -2.081; C 1.468 -1.632 -0.811; C 1.310 0.437 -1.888; C 1.725 -0.602 0.172; C 1.627 0.686 -0.499; C -1.937 0.770 0.263; C -2.255 0.579 -1.135; C -1.849 -0.538 0.888; C -2.356 -0.847 -1.378; C -2.112 -1.536 -0.126; H 1.147 -2.602 2.029; H 2.175 -1.947 3.329; H 2.908 -2.622 1.851; H 1.739 4.077 0.187; H 0.682 3.273 -1.001; H 2.430 3.328 -1.276; H -1.558 2.893 0.276; H -0.953 2.031 1.705; H -2.700 2.344 1.527; H -3.602 1.918 -2.155; H -2.242 1.345 -3.150; H -1.967 2.574 -1.900; H -0.819 -0.098 2.728; H -1.254 -1.808 2.525; H -2.511 -0.619 2.940; H -3.862 -1.591 -2.730; H -2.328 -2.494 -2.769; H -2.434 -0.894 -3.532; H -1.565 -3.340 0.920; H -1.916 -3.573 -0.803; H -3.249 -3.306 0.345; H 3.169 0.004 4.134; H 1.538 0.681 4.295; H 1.338 3.301 2.931; H 2.883 3.748 2.184; H 4.115 2.146 3.520; H 2.899 2.673 4.708; H 1.081 -1.495 -3.028; H 1.492 -2.705 -0.637; H 1.196 1.189 -2.665"}}}, "doubts": ["Some of these results are doubtful; see the notes after them."], "notes_on_the_results": {"doubts": ["Free Os(C14H15)(C5Me5) has 1 mode under 15 cm⁻¹ in size. Unless it's only a group's turning, such a mode swings too far in the harmonic model, and each may overstate the pressure two to four times."]}, "run_times": ["r²SCAN single point on a molecule, to choose its spin, in VASP (55 atoms): 84 s on 16 vCPUs (Intel Xeon).", "rev-vdW-DF2 relaxation of a crystal and its cell in VASP (110 atoms): 822 s on 16 vCPUs (AMD EPYC).", "rev-vdW-DF2 force constants of a crystal by finite differences in VASP, 7 runs (220 atoms): 2,519 to 3,485 s each on 32 vCPUs (AMD EPYC, Intel Xeon).", "phonons and free energies from the force constants, in Phonopy (110 atoms): 4 s on 4 vCPUs (Intel Xeon).", "single points on a crystal, up to r²SCAN+rVV10, in VASP (110 atoms): 576 s on 16 vCPUs (AMD EPYC).", "single points on a crystal, up to PBE0, in VASP (110 atoms): 6,409 s on 16 vCPUs (AMD EPYC).", "rev-vdW-DF2 single point on a molecule in its crystal's shape, in VASP (55 atoms): 118 s on 16 vCPUs (AMD EPYC).", "a search of a molecule's shapes, with the learned potential OrbMol-v2 (55 atoms): 241 s on 8 vCPUs (AMD EPYC).", "rev-vdW-DF2 relaxation of a molecule in VASP, 3 runs (55 atoms): 1,262 to 2,539 s each on 16 vCPUs (AMD EPYC).", "rev-vdW-DF2 force constants of a molecule by finite differences in VASP, 10 runs (55 atoms): 1,901 to 3,650 s each on 16 vCPUs (AMD EPYC, Intel Xeon).", "single points on a molecule, up to r²SCAN+rVV10, in VASP (55 atoms): 592 s on 16 vCPUs (AMD EPYC).", "single points on a molecule, up to PBE0, in VASP (55 atoms): 300 s on 16 vCPUs (AMD EPYC)."]}